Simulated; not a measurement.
{"formula": "V2Cr4Zn3C3", "space_group": "C2/c", "property": "magnetic ground state among collinear orders", "method": {"name": "r²SCAN", "program": "dft", "known_error": "On metals of V to Ni other than oxides and halides in our tests, it told rightly whether a magnet has a net moment or is an antiferromagnet in 82 of 96, made strong magnets' net moments 14% too large on average, and gave moments to 13 of 22 that have no magnetic order. Its competing phases and elements may have used any of our builds. Put on one zero, their energies agreed within 0.13 meV per atom in nine of ten, but about one magnetic run in fifty ended in another state."}, "notes": ["The moments are spins alone, and a site's is that within a sphere whose radius is about 0.4 of its atom's shortest bond.", "A label such as Cr1 counts that element's sites, in the structure's order.", "r²SCAN puts the magnetic metals Cr, Fe and Co too low in energy beside many of their compounds, so one that has been made can seem unstable, most of all where that element is among its competing phases.", "Plain r²SCAN's moments in the antiferromagnetic metals that we tested were about right where the measured ones are large, but 1 to 2 μB too high where those are about 2 μB or less. Plain r²SCAN also gives moments, small or large, to many metals that have no magnetic order."], "caution": "Some of these results are doubtful; see the notes after them.", "values": {"magnetic_order": "antiferromagnetic", "kind_of_order_is_decided_in_this_method": true, "net_moment_μB_per_formula_unit": 0.0, "site_moments_μB": {"V": [0.35, -0.35], "Cr1": [1.43, -1.43], "Cr2": [1.44, -1.44]}, "list_of_orders": [{"order": "the ground state's order (spins opposed in all of the Cr1–Cr1 pairs at 2.67 Å, all of the Cr2–Cr2 pairs at 2.67 Å, all of the Cr1–Cr2 pairs at 2.68 Å and all at 4.30 Å)", "energy_meV_per_magnetic_atom": -70}, {"order": "spins opposed in all of the Cr1–Cr1 pairs at 2.67 Å, all of the Cr2–Cr2 pairs at 2.67 Å, all of the Cr1–Cr2 pairs at 2.68 Å and none at 4.30 Å", "energy_meV_per_magnetic_atom": -64}, {"order": "spins opposed in all of the Cr1–Cr1 pairs at 2.67 Å, none of the Cr2–Cr2 pairs at 2.67 Å, all of the Cr1–Cr2 pairs at 2.68 Å and none at 4.30 Å", "energy_meV_per_magnetic_atom": -11.3}, {"order": "parallel spins on Cr1 and Cr2 with V opposed", "energy_meV_per_magnetic_atom": 0}]}, "structure": {"cell": {"a": 8.644, "b": 4.993, "c": 13.116, "beta": 102.74}, "sites": [["V", "8f", 0.0547, 0.0837, 0.9121], ["Cr", "8f", 0.1102, 0.4165, 0.082], ["Cr", "8f", 0.2231, 0.4158, 0.418], ["Zn", "4e", 0, 0.5634, 0.25], ["Zn", "8f", 0.1758, 0.0925, 0.2495], ["C", "4c", 0.25, 0.25, 0], ["C", "8f", 0.0828, 0.2488, 0.5]], "relaxed_in": "r²SCAN", "starting_structure": "a calculated one from the Open Quantum Materials Database"}, "ground_state": {"method": "r²SCAN", "program": "dft", "energy_above_hull_meV_per_atom": 116}, "notes_on_the_results": {"notes": ["By their coarse meshes of k-points, the list's energies can be several meV off.", "Spins are opposed in all of the Cr1–Cr1 pairs at 2.67 Å and in all of the Cr2–Cr2 pairs at 2.67 Å. The spins form alternating (001) layers, 2.1 to 4.3 Å apart.", "This is the lowest state found from 81 collinear starts. The list's distances and energies, per Cr, are from rougher runs with fewer k-points, on one structure close to the final one. With the two compared states relaxed and with the full k-points, this state lies 54 meV per Cr below the state that parallel spins led to. Some spins of a parallel start turned over by themselves, so there is no relaxed parallel state to compare with. The list leaves out further states, from −8.1 up."]}}